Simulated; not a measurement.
{"formula": "Fr4RhO4", "space_group": "C2/m", "property": "magnetocrystalline anisotropy and orbital moments", "method": {"name": "r²SCAN with spin–orbit coupling, in the projected form, by second variation, and then self-consistently", "program": "dft", "known_error": "Our tests hardly cover such a crystal, and so don't give its error. r²SCAN has no unique form for spins that can tilt. On 60 random magnets with small cells, in the DFT code but with older PAW data and coarser k-meshes, the spin–orbit part in its multicollinear form, which we trust less, differed from the projected form's by a median of 21%, and had the other sign for 6."}, "notes": ["In the calculated order, spins are opposed in all of the Rh–Rh pairs at 6.29 Å and in none at 6.76 Å. The real crystal's pattern can be another.", "With 4d and 5d ions we have set three insulators against measurements, whose sizes are uncertain by a factor of two or three. For SrRu₂O₆ and NaOsO₃ r²SCAN gave the measured easy axis, but a smaller size, by up to about five times, or fifteen with canting left out. For (NH₄)₂ReF₆, with rubidium standing in for its ammonium, it gave about twice the size that a powder's susceptibility suggests, and the other sign.", "The anisotropy is for 0 K, and includes the dipolar energy. We haven't tested the orbital moments against measurements.", "The remaining notes are on the crystal's structure and ground state.", "Nearly all the compounds of Fr from which the hull is built are copies of like elements' compounds, so a missing competing phase is likelier than usual.", "Without a U, the gap in r²SCAN+rVV10 of a compound with moments on an open d shell can be several times too narrow.", "The magnetic orders were compared without spin–orbit coupling, which is strong on Rh, and can change which is lowest.", "r²SCAN+rVV10 can choose the wrong magnetic order, or give one to a crystal that really has none."], "caution": "Some of these results are doubtful; see the notes after them.", "values": {"anisotropy_constant_MJ_per_m3": 0.59, "anisotropy_energy_meV_per_magnetic_atom": 0.84, "easy_axis": "[−0.79 0 1]", "hard_axis": "b", "direction_is_clear_of_the_known_error": null, "orbital_moments_μB": {"spins along [−0.79 0 1]": {"Rh": 0.003, "O": 0.01}, "spins along [0.57 0 1]": {"Rh": 0.103, "O": 0.0}}}, "structure": {"cell": {"a": 10.601, "b": 6.759, "c": 6.755, "beta": 109.21}, "sites": [["Fr", "4i", 0.1892, 0, 0.5875], ["Fr", "4i", 0.3885, 0, 0.1666], ["Rh", "2a", 0, 0, 0], ["O", "8j", 0.1091, 0.2003, 0.1746]], "relaxed_in": "r²SCAN+rVV10", "starting_structure": "a guess, made by putting other elements into another crystal's structure, with its cell estimated from like compounds, by learned potentials and a fit to DFT's volumes"}, "ground_state": {"method": "r²SCAN+rVV10", "program": "dft", "energy_above_hull_meV_per_atom": 0, "magnetic_order": "antiferromagnetic"}, "notes_on_the_results": {"notes": ["These values may be far off, even in sign, since it is an insulator whose Rh has 4 of one spin's d orbitals, and 1 of the other's, over 80% full.", "Spin–orbit coupling is added to the collinear state by second variation, and then self-consistently. In r²SCAN the spin moments within atomic spheres are Rh ±1.32, O ±0.29 μB. Without spin–orbit coupling, and on a rough k-mesh, the gap is about 1.2 eV. With the coupling, the narrowest in the self-consistent runs is 1.14 eV.", "The easiest direction comes out as [−0.79 0 1]. Spins along [0.57 0 1] cost 0.84 meV per magnetic atom more, and along b, the hardest, 1.00. The barrier between the first two is K = 0.59 MJ/m³.", "In meV per magnetic atom, the energy along [0.57 0 1] less that along [−0.79 0 1] is made of +0.88 from spin–orbit coupling in second variation, −0.02 from making it self-consistent and −0.02 from the dipolar fields between the atoms (without a sample's shape). Half the change in each element's spin–orbit energy is Fr −0.12, Rh +1.08, O +0.14. That splits what two elements cause together equally between them, and would add up to the first part if second order were exact.", "Orbital moments are means over a site's atoms, projected on orthogonalised (Löwdin) atomic orbitals, in second variation, and positive where parallel to the atom's spin.", "The dipolar part is summed over the spin density of the run without spin–orbit coupling. It leaves out each atom's field on itself, taking an atom to be all the points that lie nearest to it.", "In its projected form, r²SCAN sees the spin density only along the direction that is being tested, so a tilt of the spins away from that direction has no exchange field.", "The finest k-mesh has 192 points, with a smearing of 0.05 eV. The directions are compared by their free energies at that smearing. The PAW data and the cutoff, of 594 eV, are the defaults of the DFT code."]}, "run_times": {"this_property": ["r²SCAN single point (18 atoms, 24 k-points, spin-polarised): 15 s on 16 vCPUs (Intel Xeon).", "NumPy and SciPy, dipolar sum over the spin density: 13 s on 16 vCPUs (Intel Xeon).", "r²SCAN single point with force-theorem magnetic anisotropy, continued from the converged state, 2 runs (18 atoms, 24 k-points, spin-polarised): 45 s and 3.9 min (192-point k-mesh for the non-self-consistent bands) on 16 vCPUs (Intel Xeon).", "r²SCAN+SOC single point, 4 runs (18 atoms, 192 k-points, non-collinear): 3.0 to 3.3 min each on 16 vCPUs (Intel Xeon), summing to 13 min.", "Together these used 4.7 vCPU-hours."]}}